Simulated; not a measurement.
{"formula": "LiAuS", "space_group": "Fddd", "property": "band gap under pressure", "method": {"name": "r²SCAN, from cells of slightly less and more volume with the shape and atoms relaxed, at 0 K", "program": "dft", "known_error": "In our tests of r²SCAN on nine mostly stiff crystals without moments, the gap's dE/d ln V was on average 1.0 eV from the measured one and its dE/dP 7 meV per GPa, though a soft crystal's error per GPa can be many times that."}, "notes": ["The slopes leave out spin–orbit coupling, which can change them.", "The remaining notes are on the crystal's structure and ground state.", "The gap in r²SCAN is typically 20 to 30% too narrow, by our tests.", "With spin–orbit coupling a gap in r²SCAN is usually too narrow, so it needn't be nearer the real one than the gap without."], "caution": "The crystal's structure or ground state is in some doubt; see the notes after the results.", "values": {"gap_slope_with_pressure_meV_per_GPa": -115, "gap_slope_with_log_volume_eV": 4.91, "least_direct_gap_slope_with_log_volume_eV": 4.91, "hydrostatic_bulk_modulus_GPa": 42.9}, "structure": {"origin_choice": 2, "cell": {"a": 9.052, "b": 8.986, "c": 11.246}, "sites": [["Li", "16g", 0.125, 0.125, 0.4767], ["Au", "16c", 0, 0, 0], ["S", "16f", 0.125, 0.4123, 0.125]], "relaxed_in": "r²SCAN", "starting_structure": "a measured one from the Crystallography Open Database"}, "ground_state": {"method": "r²SCAN", "program": "dft", "energy_above_hull_meV_per_atom": 0, "band_gap_eV": 1.79, "band_gap_with_spin_orbit_eV": 1.47, "magnetic_order": "none"}, "notes_on_the_results": {"notes": ["With 2% less and more volume (steps of 0.02 in ln V), and the shape and atoms relaxed, the pressure changes by +0.90 and −0.82 GPa, which is a bulk modulus of 42.9 GPa. Each 1% of volume changes a by 0.45%, b by 0.30% and c by 0.25%.", "The r²SCAN gap changes by −100 meV when squeezed and by +96 meV when stretched, so dE/d ln V is 4.91 eV and dE/dP is −114.5 meV per GPa.", "The gap stays direct, so the least direct gap has nearly the same slope.", "The remaining notes are on the crystal's structure and ground state.", "Learned potentials relaxed some other structures of this formula and put them higher, and DFT didn't calculate them, so one may still be lower."]}, "run_times": {"this_property": ["r²SCAN relaxation in a fixed cell, 6 runs (12 atoms, 6×6×6 k-mesh): from 6 s (1 step) to 13 s (4 steps) on 16 vCPUs (AMD EPYC), summing to 61 s.", "r²SCAN single point with band energies, 3 runs (12 atoms, 36 k-points): from 11 s (bands at 32 k-points) to 12 s (bands at 41 k-points) on 4 vCPUs (AMD EPYC), summing to 34 s.", "Together these used 19 vCPU-minutes."]}}